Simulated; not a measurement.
{"material": "LaNi2Ge2", "space_group": "I4/mmm (139)", "method": "Plane-wave PAW DFT in our DFT code, on a perfect, fully ordered crystal, which may really be disordered, or stable only at another pressure or temperature. The main method, r²SCAN, relaxed it at 0 K within its space group, and searched its primitive cell for a lower electronic or magnetic state. Its Fermi surface is in r²SCAN, PBEsol, LAK (the meta-GGA of Lebeda, Aschebrock and Kümmel), HSE06 and r²SCAN with spin–orbit coupling, all from that structure and any moments, with no further search. Spin–orbit coupling is left out unless it's named. The interpolated bands were cut into sheets at a row of energies, for a thermal mean at 295 K, and Chambers's formula was summed over the electrons' semiclassical orbits on them, without magnetic breakdown. Except in any section on phonons, the scattering isn't calculated. Every state is assumed to have either the same mean free path λ or the same relaxation time, whose size then cancels from the weak-field Hall coefficient. In r²SCAN, PBEsol, LAK, HSE06 and r²SCAN with spin–orbit coupling the sheets are the program's coarser ones, since the run with the usual ones failed. The Hall tensors for assumed scattering in r²SCAN, PBEsol, LAK, HSE06 and r²SCAN with spin–orbit coupling, at 295 K, and any bands' parts of them, come instead from further runs, in which our own code summed the weak-field limit of Chambers's formula over the sheets' triangles, with no orbits. Those sheets were cut at the usual accuracy, though in PBEsol, LAK, HSE06 and r²SCAN with spin–orbit coupling without the program's optional refinement.", "definitions": "The Hall tensor R is that of E = (R B) × J, and is negative for electrons. Its mean is a third of its trace. The Hall density is 1/|eR|, from that mean, and counts the carriers only for a single round pocket. ρλ is the resistivity times an equal path, and its mean is that of the mean conductivity. The Hall mobility is the size of the mean R over the mean resistivity, so in an anisotropic metal it mixes directions. It's left out where the anisotropy is extreme, or puts it above the mobility for every choice of axes. The ballistic conductance is per area of the named plane. x lies along a, y in the plane of a and b, and z at right angles to both.", "tests": "Our tests, as shares of a Hall tensor's largest component (or of 0.5e-10 m³/C, if that is more), for assumed scattering: in the main method, finer meshes and sheets moved about 4,000 metals' tensors at 0 K by a median 0.3%, about one in 100 by over 10%, and the worst by 56%. Our own sum over the triangles stands in for the orbits where the usual sheets failed, where ρλ differs over tenfold between directions, or where the tensors at 0 and 295 K lie very far apart. In PBEsol, VASP with BoltzTraP2 repeated 131 cells of up to 8 atoms within a median 2.5% for equal paths and 5% for equal times, though a tenth were over about 20% off, and the worst 73%. The finer settings moved the mean transverse magnetoresistance at 100 T nm by a median 0.3% of itself and up to 20%, where it's over 0.001%. HSE06's k-mesh is twice as coarse as the others', and neither it nor the phonons' meshes were tested.", "lab_check": "Our Hall coefficients missed their lab check, which was fixed beforehand for equal paths. In 15 nonmagnetic compounds at room temperature, two of them silicides and none an aluminide, the main method's differed from the measured ones by a median 59%, with one sign wrong, and 5 of 14 elements' signs were wrong too. For equal times the compounds' differed by 57%, with no sign wrong. With the phonons' own scattering they differed by 39%, with no sign wrong, in the 14 that gave a value. Most of the measurements are of films or were read off figures, and three doubtful ones were left out. Other studies of three of our worst misses, which we looked for only afterwards, differ from those used by up to tenfold and lie nearer to ours, so these figures may overstate our errors up to twofold.", "series": ["Crystals in I4/mmm with 2 Ge, 2 Ni and 1 X in the primitive cell: Hall coefficients", "Crystals in I4/mmm with 2 Ge, 1 La and 2 X in the primitive cell: Hall coefficients", "Crystals in I4/mmm with 1 La, 2 Ni and 2 X in the primitive cell: Hall coefficients"], "doubts": ["Some of these results are doubtful; see the notes after them."], "with_the_phonons'_scattering": "Its phonons weren't calculated, so its stability is unchecked too.", "Hall_coefficient_at_295_K_for_assumed_scattering_1e-10_m3_C": {"r²SCAN": {"equal_mean_free_paths": {"field along a": 2.23, "field along c": -0.312, "mean": 1.38}, "equal_relaxation_times": {"field along a": 2.33, "field along c": -1.28, "mean": 1.13}}, "PBEsol": {"equal_mean_free_paths": {"field along a": 2.09, "field along c": -0.29, "mean": 1.29}, "equal_relaxation_times": {"field along a": 2.2, "field along c": -1.28, "mean": 1.04}}, "LAK": {"equal_mean_free_paths": {"field along a": 2.19, "field along c": -0.222, "mean": 1.38}, "equal_relaxation_times": {"field along a": 2.33, "field along c": -1.2, "mean": 1.15}}, "HSE06": {"equal_mean_free_paths": {"field along a": 2.16, "field along c": -1.11, "mean": 1.07}, "equal_relaxation_times": {"field along a": 2.35, "field along c": -1.4, "mean": 1.1}}, "r²SCAN with spin–orbit coupling": {"equal_mean_free_paths": {"field along a": 2.23, "field along c": -0.37, "mean": 1.37}, "equal_relaxation_times": {"field along a": 2.37, "field along c": -1.24, "mean": 1.17}}}, "its_mean_for_equal_paths": {"sign": "All 5 methods with a value have it positive, though they share that assumption.", "range_across_methods_1e-10_m3_C": 0.31, "as_percent_of_their_mean_size": 24.0}, "from_that_mean": {"r²SCAN": {"sign": "as of holes", "Hall_density_1e22_per_cm3": 4.51, "Hall_density_per_atom": 0.782, "Hall_mobility_for_each_nm_of_path_cm2_V_s": 1.22}, "PBEsol": {"sign": "as of holes", "Hall_density_1e22_per_cm3": 4.82, "Hall_density_per_atom": 0.836, "Hall_mobility_for_each_nm_of_path_cm2_V_s": 1.17}, "LAK": {"sign": "as of holes", "Hall_density_1e22_per_cm3": 4.51, "Hall_density_per_atom": 0.782, "Hall_mobility_for_each_nm_of_path_cm2_V_s": 1.22}, "HSE06": {"sign": "as of holes", "Hall_density_1e22_per_cm3": 5.83, "Hall_density_per_atom": 1.01, "Hall_mobility_for_each_nm_of_path_cm2_V_s": 0.921}, "r²SCAN with spin–orbit coupling": {"sign": "as of holes", "Hall_density_1e22_per_cm3": 4.57, "Hall_density_per_atom": 0.792, "Hall_mobility_for_each_nm_of_path_cm2_V_s": 1.2}}, "by_band_in_r²SCAN_for_equal_paths": {"about": "The bands near the Fermi level, upwards in energy, but for those with next to no part. Two that a screw axis sticks together on a face of the zone count as one.", "bands": [{"percent_of_the_conductivity": 0.2, "part_of_the_mean_Hall_coefficient_1e-10_m3_C": 0.075}, {"percent_of_the_conductivity": 32.1, "part_of_the_mean_Hall_coefficient_1e-10_m3_C": 2.02}, {"percent_of_the_conductivity": 45.1, "part_of_the_mean_Hall_coefficient_1e-10_m3_C": -0.104}, {"percent_of_the_conductivity": 22.7, "part_of_the_mean_Hall_coefficient_1e-10_m3_C": -0.606}]}, "magnetoresistance": {"about": "The rise of the resistivity in a field, in % and to no finer than 0.001, for equal paths. It depends only on the field times the path. A mean is over fields and currents along x, y and z. These values have no lab check.", "transverse_mean": {"r²SCAN": {"100 T nm": 0.96, "1000 T nm": 21.0}, "PBEsol": {"100 T nm": 1.0, "1000 T nm": 21.0}, "LAK": {"100 T nm": 0.94, "1000 T nm": 21.0}, "HSE06": {"100 T nm": 0.97, "1000 T nm": 19.0}, "r²SCAN with spin–orbit coupling": {"100 T nm": 0.84, "1000 T nm": 20.0}}, "longitudinal_mean": {"r²SCAN": {"100 T nm": 0.34, "1000 T nm": 7.3}, "PBEsol": {"100 T nm": 0.38, "1000 T nm": 8.3}, "LAK": {"100 T nm": 0.33, "1000 T nm": 7.5}, "HSE06": {"100 T nm": 0.35, "1000 T nm": 6.8}, "r²SCAN with spin–orbit coupling": {"100 T nm": 0.28, "1000 T nm": 7.0}}, "in_r²SCAN_at_100_T_nm": {"field along x": {"current along x": 0.32, "current along y": 0.48, "current along z": 1.8}, "field along y": {"current along x": 0.48, "current along y": 0.32, "current along z": 1.8}, "field along z": {"current along x": 0.65, "current along y": 0.65, "current along z": 0.36}}}, "Fermi_surface": {"r²SCAN": {"rho_lambda_1e-16_ohm_m2": {"along a": 12.2, "along c": 9.85, "mean": 11.3}, "mean_speed_1e5_m_s": 4.89, "ballistic_conductance_1e15_S_m2": {"(001)": 0.667, "(100)": 0.611, "(110)": 0.596, "(101)": 0.664, "(111)": 0.632}}, "PBEsol": {"rho_lambda_1e-16_ohm_m2": {"along a": 12.1, "along c": 9.48, "mean": 11.1}, "mean_speed_1e5_m_s": 4.61, "ballistic_conductance_1e15_S_m2": {"(001)": 0.69, "(100)": 0.617, "(110)": 0.603, "(101)": 0.673, "(111)": 0.642}}, "LAK": {"rho_lambda_1e-16_ohm_m2": {"along a": 12.1, "along c": 9.95, "mean": 11.3}, "mean_speed_1e5_m_s": 4.95, "ballistic_conductance_1e15_S_m2": {"(001)": 0.664, "(100)": 0.614, "(110)": 0.597, "(101)": 0.664, "(111)": 0.632}}, "HSE06": {"rho_lambda_1e-16_ohm_m2": {"along a": 13.0, "along c": 9.55, "mean": 11.6}, "mean_speed_1e5_m_s": 6.76, "ballistic_conductance_1e15_S_m2": {"(001)": 0.688, "(100)": 0.581, "(110)": 0.57, "(101)": 0.639, "(111)": 0.605}}, "r²SCAN with spin–orbit coupling": {"rho_lambda_1e-16_ohm_m2": {"along a": 12.3, "along c": 9.95, "mean": 11.4}, "mean_speed_1e5_m_s": 4.84, "ballistic_conductance_1e15_S_m2": {"(001)": 0.659, "(100)": 0.605, "(110)": 0.592, "(101)": 0.658, "(111)": 0.629}}}, "at_0_K": {"Hall_coefficient_1e-10_m3_C": {"r²SCAN": {"equal_mean_free_paths": {"field along a": 2.82, "field along c": 0.252, "mean": 1.96}, "equal_relaxation_times": {"field along a": 2.38, "field along c": -1.15, "mean": 1.21}}}, "largest_change_of_a_component_with_finer_meshes_and_sheets_in_r²SCAN": {"equal_mean_free_paths": {"1e-10_m3_C": 0.009, "percent_of_the_largest_component": 0.3}, "equal_relaxation_times": {"1e-10_m3_C": 0.001, "percent_of_the_largest_component": 0.0}}}, "copper_calculated_likewise": {"Hall_coefficient_at_295_K_1e-10_m3_C": {"with_the_phonons'_scattering": {"r²SCAN": -0.399, "PBEsol": -0.389, "RPBE": -0.477}, "equal_mean_free_paths": {"r²SCAN": -0.357, "PBEsol": -0.358, "LAK": -0.35, "HSE06": -0.375}, "equal_relaxation_times": {"r²SCAN": -0.452, "PBEsol": -0.453, "LAK": -0.444, "HSE06": -0.472}}, "transverse_magnetoresistance_at_100_T_nm_percent": {"r²SCAN": 0.027, "PBEsol": 0.027, "LAK": 0.027, "HSE06": 0.028}}, "structure_in_r²SCAN": {"conventional_cell": {"lengths_A": [4.181, 4.181, 9.9188], "angles_deg": [90.0, 90.0, 90.0]}, "primitive_vectors_A": [[-2.0905, 2.0905, 4.9594], [2.0905, -2.0905, 4.9594], [2.0905, 2.0905, -4.9594]], "fractional_sites": [["La", 0.0, 0.0, 0.0], ["Ni", 0.75, 0.25, 0.5], ["Ni", 0.25, 0.75, 0.5], ["Ge", 0.3636, 0.3636, 0.0], ["Ge", 0.6364, 0.6364, 0.0]]}, "notes_on_the_results": {"doubts": ["In HSE06 the program warned of a possible lower state, with a gap or unpaired spins, though true metals can get that warning too. None was searched for."]}, "run_times": ["r²SCAN relaxation of the crystal, with a search for lower electronic states, in our DFT code (5 atoms): 327 s on 32 vCPUs (AMD EPYC).", "r²SCAN Fermi sheets at 295 K, with their orbits in a magnetic field, in our DFT code, in which at least one calculation stopped for want of memory: 64 s on 16 vCPUs (AMD EPYC).", "r²SCAN Fermi sheets at 295 K, with their orbits in a magnetic field, in our DFT code (5 atoms): 71 s on 16 vCPUs (Intel Xeon).", "r²SCAN Fermi sheets at 0 K, with their orbits in a magnetic field, in our DFT code, 2 runs (5 atoms): 42 to 94 s each on 16 vCPUs (AMD EPYC 9755, Intel Xeon).", "PBEsol Fermi sheets at 295 K, with their orbits in a magnetic field, in our DFT code, in which at least one calculation stopped for want of memory: 69 s on 16 vCPUs (AMD EPYC 9755).", "PBEsol Fermi sheets at 295 K, with their orbits in a magnetic field, in our DFT code (5 atoms): 40 s on 16 vCPUs (Intel Xeon).", "LAK Fermi sheets at 295 K, with their orbits in a magnetic field, in our DFT code, in which at least one calculation stopped for want of memory: 101 s on 16 vCPUs (AMD EPYC 9755).", "LAK Fermi sheets at 295 K, with their orbits in a magnetic field, in our DFT code (5 atoms): 80 s on 16 vCPUs (Intel Xeon).", "HSE06 Fermi sheets at 295 K, with their orbits in a magnetic field, in our DFT code, in which at least one calculation stopped for want of memory: 99 s on 16 vCPUs (Intel Xeon).", "HSE06 Fermi sheets at 295 K, with their orbits in a magnetic field, in our DFT code (5 atoms): 112 s on 16 vCPUs (AMD EPYC 9755).", "r²SCAN with spin–orbit coupling Fermi sheets at 295 K, with their orbits in a magnetic field, in our DFT code, in which at least one calculation stopped for want of memory: 64 s on 16 vCPUs (AMD EPYC 9R45).", "r²SCAN with spin–orbit coupling Fermi sheets at 295 K, with their orbits in a magnetic field, in our DFT code (5 atoms): 73 s on 16 vCPUs (AMD EPYC).", "r²SCAN Fermi sheets at 295 K, for the sum over their triangles, in our DFT code (5 atoms): 367 s on 16 vCPUs (Intel Xeon).", "PBEsol Fermi sheets at 295 K, for the sum over their triangles, in our DFT code (5 atoms): 59 s on 16 vCPUs (Intel Xeon).", "LAK Fermi sheets at 295 K, for the sum over their triangles, in our DFT code (5 atoms): 74 s on 16 vCPUs (Intel Xeon).", "HSE06 Fermi sheets at 295 K, for the sum over their triangles, in our DFT code (5 atoms): 52 s on 16 vCPUs (AMD EPYC).", "r²SCAN with spin–orbit coupling Fermi sheets at 295 K, for the sum over their triangles, in our DFT code (5 atoms): 87 s on 16 vCPUs (Intel Xeon)."]}